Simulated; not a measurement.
{"formula": "Na2BeSi2O6", "space_group": "Fdd2", "property": "Bader charges", "method": {"name": "r²SCAN, with Bader's analysis of the density", "program": "our DFT code", "known_error": "In our tests on over 100 crystals, our DFT code's and VASP's mean charges of an element differed by 0.01 e in the median, and by about 0.3 e at most, in perchlorates, where our DFT code's match a calculation with all the electrons."}, "notes": ["A Bader charge is not an oxidation state: in a salt it's usually smaller, and in an alloy it also counts how the atoms share the space.", "Our own script averages the atoms' charges, and gives any maximum of the density on a bond between two like atoms of a non-metal or metalloid to those atoms.", "The remaining notes are on the crystal's structure and ground state.", "The gap in r²SCAN is typically 20 to 30% too narrow, by our tests."], "values": {"mean_charges_e": {"Na": 0.89, "Be": 1.77, "Si": 3.33, "O": -1.7}, "mean_basin_volumes_Å3": {"Na": 8.4, "Be": 1.4, "Si": 2.8, "O": 17.1}}, "structure": {"cell": {"a": 6.862, "b": 21.077, "c": 21.066}, "sites": [["Na", "8a", 0, 0, 0], ["Na", "8a", 0, 0, 0.3711], ["Na", "16b", 0.0057, 0.1736, 0.89], ["Na", "16b", 0.0103, 0.158, 0.5247], ["Be", "8a", 0, 0, 0.2252], ["Be", "16b", 0.0153, 0.1681, 0.685], ["Si", "8a", 0, 0, 0.5191], ["Si", "8a", 0, 0, 0.8593], ["Si", "16b", 0.0059, 0.1839, 0.3717], ["Si", "16b", 0.0114, 0.1498, 0.035], ["O", "16b", 0.0447, 0.4011, 0.5923], ["O", "16b", 0.0478, 0.4386, 0.3128], ["O", "16b", 0.0497, 0.4377, 0.9788], ["O", "16b", 0.0597, 0.2635, 0.8164], ["O", "16b", 0.061, 0.2677, 0.1496], ["O", "16b", 0.0676, 0.2236, 0.4332], ["O", "16b", 0.0784, 0.0552, 0.273], ["O", "16b", 0.0812, 0.1157, 0.6307], ["O", "16b", 0.0817, 0.1098, 0.9749]], "relaxed_in": "r²SCAN", "starting_structure": "a measured one from the Crystallography Open Database"}, "ground_state": {"method": "r²SCAN", "program": "our DFT code", "energy_above_hull_meV_per_atom": 0, "magnetic_order": "none"}, "run_times": {"this_property": ["Our DFT code, r²SCAN single point with Bader charges (66 atoms, 48 k-points): 49 s on 16 vCPUs (AMD EPYC)."]}}